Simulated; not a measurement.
{"formula": "Tl2SnS3", "space_group": "C2/m", "property": "the gap and the moments in a hybrid functional", "method": {"name": "a hybrid functional, starting from the crystal as relaxed in r²SCAN+rVV10", "program": "dft", "settings": {"hybrid": "r2SCANh"}, "run_in": "r²SCANh", "as_run": ["The DFT code calculated the crystal as relaxed in r²SCAN+rVV10, with no atom moved, in r²SCANh, which has 10% exact exchange at every range, with the rest of exchange and correlation from r²SCAN."], "in_general": "Bands and any moments are made self-consistent in the hybrid from the ground state's magnetic order, with atoms held and without spin–orbit coupling. The less a crystal screens, the more exact exchange it needs. In our tests against 125 nonmagnetic solids' measured gaps, HSE06 was mostly nearer where PBE0 gave under 5 eV, which averaged 0.5 too wide. PBE0 was nearer above. Beyond 6.5 eV both fell short. The DFT code gives the levels and the moments, and our own scripts find the band edges among them.", "caveats": ["Spin–orbit coupling, which is left out, may narrow this gap. In our tests on 202 insulators with thallium, pooled over methods from PBE and r²SCAN to hybrids and G₀W₀, it took 0.15 eV off the gap in the median, and up to 1.0."]}, "notes": ["The DFT code calculated the crystal as relaxed in r²SCAN+rVV10, with no atom moved, in r²SCANh, which has 10% exact exchange at every range, with the rest of exchange and correlation from r²SCAN."], "values": {"band_gap_by_r²SCANh_in_eV": 1.55}, "structure": {"cell": {"a": 22.97, "b": 3.851, "c": 7.376, "beta": 93.69}, "sites": [["Tl", "4i", 0.0076, 0, 0.2535], ["Tl", "4i", 0.1614, 0, 0.7854], ["Sn", "4i", 0.3496, 0, 0.7224], ["S", "4i", 0.2172, 0, 0.2815], ["S", "4i", 0.4099, 0, 0.4742], ["S", "4i", 0.4139, 0, 0.9874]], "relaxed_in": "r²SCAN+rVV10", "starting_structure": "a measured one from the Crystallography Open Database"}, "notes_on_the_results": {"notes": ["Band gap (r²SCANh): 1.55 eV, indirect, from Γ to the zone-boundary point k = (0.5, 0.5, 0). The least direct gap is 1.60 eV, at Γ. Spin–orbit coupling, which is left out, may narrow this gap. In our tests on 202 insulators with thallium, pooled over methods from PBE and r²SCAN to hybrids and G₀W₀, it took 0.15 eV off the gap in the median, and up to 1.0. r²SCAN+rVV10's own gap is 1.07 eV, and its least direct gap is 1.11 eV. Here k is in the reciprocal axes of the conventional cell."]}, "run_times": {"this_calculation": ["r²SCANh single point with band energies (12 atoms, 64 k-points, bands at 4 k-points): 35 s on 16 vCPUs (Intel Xeon)."]}}